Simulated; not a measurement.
{"formula": "Li5NbO5", "space_group": "C2/m", "property": "dielectric response", "method": {"name": "r²SCAN perturbation theory, at 0 K", "program": "dft", "known_error": "In our tests against measurements, in r²SCAN, electronic permittivities under 5, in transition metals' compounds, were typically 10% off (4 crystals)."}, "notes": ["The indices and the reflectance, at normal incidence, hold well below the gap and above the vibrations, and the polarisability is by Clausius and Mossotti's relation. A single permittivity is a mean over directions, and the single index and the reflectance follow from the mean electronic permittivity. The principal indices are listed lowest first, and the birefringence is their spread.", "Tensors have x along a and y in the plane of a and b, and a Born tensor is that of the atom at its site's listed position, with a row for each direction of the field. An element's sites are numbered in the structure's order.", "The listed frequencies are harmonic, at Γ and transverse, with each degenerate set given once. Stability away from Γ wasn't calculated.", "The remaining notes are on the crystal's structure and ground state.", "In a wide-gap oxide of Ti, V, Nb, Ta, Mo or W, the gap in r²SCAN is typically 0 to 15% below the measured edge of absorption, by our tests."], "caution": "Some of these results are doubtful; see the notes after them.", "values": {"static_permittivity": null, "electronic_permittivity": 3.6, "ionic_permittivity": null, "refractive_index": 1.9, "principal_refractive_indices": [1.851, 1.889, 1.952], "birefringence": 0.101, "reflectance_below_the_gap": 0.096, "electronic_polarisability_Å3_per_formula_unit": 11.8, "static_permittivity_tensor": null, "electronic_permittivity_tensor": [[3.53, 0, 0.06], [0, 3.81, 0], [0.06, 0, 3.46]], "born_charges_e": [{"site": "Li1", "mean": 1.0, "tensor": [[0.84, 0, -0.26], [0, 0.68, 0], [-0.2, 0, 1.47]]}, {"site": "Li2", "mean": 1.12, "tensor": [[1.08, 0, 0.08], [0, 1.01, 0], [0.11, 0, 1.25]]}, {"site": "Li3", "mean": 0.96, "tensor": [[1.22, 0, 0.06], [0, 1.02, 0], [-0.02, 0, 0.64]]}, {"site": "Nb", "mean": 6.47, "tensor": [[5.97, 0, 0.22], [0, 7.87, 0], [0.22, 0, 5.58]]}, {"site": "O1", "mean": -2.76, "tensor": [[-1.41, 0, -0.1], [0, -5.85, 0], [-0.07, 0, -1.02]]}, {"site": "O2", "mean": -2.15, "tensor": [[-2.96, 0, 0.71], [0, -1.68, 0], [0.64, 0, -1.8]]}, {"site": "O3", "mean": -2.28, "tensor": [[-2.04, 0, -0.78], [0, -1.7, 0], [-0.71, 0, -3.11]]}], "infrared_active_frequencies_cm-1": [11, 173, 228, 258, 259, 273, 310, 316, 340, 345, 387, 466, 485, 495, 523, 535, 562, 625], "permittivity_that_each_adds": null, "other_optical_frequencies_cm-1": [240, 330, 332, 367, 392, 401, 424, 452, 482, 511, 581, 737], "highest_polar_longitudinal_frequency_cm-1": 822}, "structure": {"cell": {"a": 9.673, "b": 4.01, "c": 5.788, "beta": 108.77}, "sites": [["Li", "2a", 0, 0, 0], ["Li", "4i", 0.2875, 0, 0.1555], ["Li", "4i", 0.3091, 0, 0.6384], ["Nb", "2c", 0, 0, 0.5], ["O", "2d", 0, 0.5, 0.5], ["O", "4i", 0.1462, 0, 0.3263], ["O", "4i", 0.1576, 0, 0.8179]], "relaxed_in": "r²SCAN", "starting_structure": "a calculated one from the Materials Project"}, "ground_state": {"method": "r²SCAN", "program": "dft", "energy_above_hull_meV_per_atom": 10, "magnetic_order": "none"}, "notes_on_the_results": {"notes": ["The static permittivity is too unsure to count as a result. A polar vibration, at 11 cm⁻¹, is too near zero to tell whether the crystal would distort, since for such a vibration a real frequency under 38 cm⁻¹ can't be told from an imaginary one. As calculated, the static permittivity would be 4504 along b, and from 13.4 to 16.7 in the plane of a and c, with a mean of 1511. The polar vibrations' mean frequency, weighted by what each adds and taken over inverse squares, is only roughly 11 cm⁻¹.", "The lowest optical vibration's kinetic energy is 54% Nb, 35% O and 12% Li, and the highest one's 98% O.", "The structure's symmetry forbids piezoelectricity.", "The remaining notes are on the crystal's structure and ground state.", "Learned potentials relaxed some other structures of this formula and put them higher, and DFT didn't calculate them, so one may still be lower."]}, "run_times": {"this_property": ["r²SCAN DFPT Γ-point phonons, permittivity and Born charges with their ground state (11 atoms, 100 k-points, further k-points of its own for the field's response): 17 s on 16 vCPUs (AMD EPYC)."]}}